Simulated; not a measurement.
{"formula": "CuMgF5", "space_group": "C2/c", "property": "magnetic ground state among collinear orders", "method": {"name": "r²SCAN", "program": "dft", "known_error": "On insulators without a U in our tests, it told rightly whether a magnet has a net moment or is an antiferromagnet in 124 of 135, missed measured ordered moments by 0.4 μB on average, and gave an order to 9 of 22 that really have none. Its competing phases and elements may have used one too. Put on one zero, their energies agreed within 0.13 meV per atom in nine of ten, but about one magnetic run in fifty ended in another state."}, "notes": ["The moments are spins alone, and a site's is that within a sphere whose radius is about 0.4 of its atom's shortest bond.", "A label such as F2 counts that element's sites, in the structure's order."], "caution": "Some of these results are doubtful; see the notes after them.", "values": {"magnetic_order": "antiferromagnetic", "kind_of_order_is_decided_in_this_method": true, "net_moment_μB_per_formula_unit": 0.0, "site_moments_μB": {"Cu": [1.22, -1.22], "F2": [0.11, -0.11], "F3": [0.11, -0.11]}, "list_of_orders": [{"order": "spins opposed in all of the Cu–Cu pairs at 3.58 Å, half at 5.14 Å, all at 6.05 Å and all at 7.50 Å", "energy_meV_per_magnetic_atom": -61}, {"order": "the ground state's order (spins opposed in all of the Cu–Cu pairs at 3.58 Å, half at 5.14 Å, all at 6.05 Å and none at 7.50 Å)", "energy_meV_per_magnetic_atom": -61}, {"order": "spins opposed in all of the Cu–Cu pairs at 3.58 Å, half at 5.14 Å, none at 6.05 Å and all at 7.50 Å", "energy_meV_per_magnetic_atom": -57}, {"order": "spins opposed in half of the Cu–Cu pairs at 3.58 Å, 3/4 at 5.14 Å, none at 6.05 Å and half at 7.50 Å", "energy_meV_per_magnetic_atom": -30}, {"order": "parallel spins", "energy_meV_per_magnetic_atom": 0}]}, "structure": {"cell": {"a": 8.3, "b": 6.04, "c": 7.161, "beta": 115.47}, "sites": [["Cu", "4a", 0, 0, 0], ["Mg", "4e", 0, 0.4666, 0.25], ["F", "4e", 0, 0.1008, 0.25], ["F", "8f", 0.0209, 0.3053, 0.9652], ["F", "8f", 0.2448, 0.0388, 0.6322]], "relaxed_in": "r²SCAN", "starting_structure": "a calculated one from the Materials Project"}, "ground_state": {"method": "r²SCAN", "program": "dft", "energy_above_hull_meV_per_atom": 57}, "notes_on_the_results": {"notes": ["By their coarse meshes of k-points, the list's energies can be several meV off.", "Spins are opposed in all of the Cu–Cu pairs at 3.58 Å and in half at 5.13 Å. The spins form alternating (1 1 −2) layers, 3.1 Å apart. The pairs that F bridges at over 140° are Cu–F–Cu at 3.58 Å (142°), all opposed.", "No state is clearly lower than this one, of those found from ten collinear starts. The list's distances and energies, per Cu, are from rougher runs with fewer k-points, on the structure relaxed from parallel spins. With the two compared states relaxed and with the full k-points, this state lies 68 meV per Cu below parallel spins. The list leaves out further states, from −29 up.", "In its magnetic order, a distortion shifts atoms by up to 0.01 Å, which is averaged out in the structure that is given.", "Without a U, the gap in r²SCAN of a compound with moments on an open d shell can be several times too narrow."]}}